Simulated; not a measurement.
{"formula": "BaLa3Se4", "space_group": "P6_3/mmc", "property": "electric field gradients and quadrupole couplings", "method": {"name": "r²SCAN+rVV10", "program": "dft", "known_error": "In our tests on 74 crystals, 83 quadrupole couplings of various elements lay typically 10% from the measured ones, and within 25% four times in five, though small ones can be far off."}, "notes": ["The gradients are for atoms at rest. Vzz is the tensor's principal value of largest size. A coupling is the size of eQVzz/h, for the isotope's tabulated quadrupole moment Q (Stone, IAEA, INDC(NDS)-0833, 2021). A site's number counts its element's sites in the structure's order."], "caution": "Some of these results are doubtful; see the notes after them.", "structure": {"cell": {"a": 4.345, "c": 29.068}, "sites": [["Ba", "2c", "1/3", "2/3", 0.25], ["La", "2a", 0, 0, 0], ["La", "4f", "1/3", "2/3", 0.6183], ["Se", "4e", 0, 0, 0.1788], ["Se", "4f", "1/3", "2/3", 0.0597]], "relaxed_in": "r²SCAN+rVV10", "starting_structure": "a calculated one from the Alexandria database"}, "values": {"sites": {"Ba": {"Vzz_1e21_V_per_m2": -7.3, "asymmetry": 0.0, "isotope": "137Ba", "quadrupole_coupling_size_MHz": 41.7, "highest_NQR_line_MHz": 20.8}, "La1": {"Vzz_1e21_V_per_m2": 0.67, "asymmetry": 0.0, "Vzz_axis": "along c", "isotope": "139La", "quadrupole_coupling_size_MHz": 3.36, "highest_NQR_line_MHz": 0.72}, "La2": {"Vzz_1e21_V_per_m2": 0.56, "asymmetry": 0.0, "Vzz_axis": "along c", "isotope": "139La", "quadrupole_coupling_size_MHz": 2.81, "highest_NQR_line_MHz": 0.603}, "Se1": {"Vzz_1e21_V_per_m2": -0.15, "asymmetry": 0.0}, "Se2": {"Vzz_1e21_V_per_m2": -0.25, "asymmetry": 0.0}}}, "ground_state": {"method": "r²SCAN+rVV10", "program": "dft", "energy_above_hull_meV_per_atom": 25, "magnetic_order": "none"}, "notes_on_the_results": {"notes": ["At Ba, Se1 and Se2, a coarser mesh of k-points may change the gradient by up to a quarter, or by 0.04 × 10²¹ V/m² where it is small."]}, "run_times": {"this_property": ["r²SCAN+rVV10 single point with electric field gradients, 2 runs (16 atoms): 24 s (288 k-points) and 30 s (675 k-points) on 16 vCPUs (AMD EPYC)."]}}